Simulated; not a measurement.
{"reaction": "BMe2Et → BHMe2 + C2H4", "what": "β-Hydride elimination from Et in ethyldimethylborane, in the gas", "ligands": {"Me": "methyl", "Et": "ethyl"}, "about": "Each species is calculated as one uncharged molecule in vacuum, in its lowest form found, whatever its form in a real solid, liquid or vapour. Molecules are chosen to fill series, and some have never been made.", "series": ["β-Hydride elimination from Et in MMe2Et, in the gas", "β-Hydride elimination from X in BMe2X, in the gas", "β-Hydride elimination from Et in BEtZ2, in the gas"], "method": {"program": "The DFT code, in Gaussian basis sets, with all electrons and scalar relativity (X2C).", "structures": "Shapes, conformers and spins were searched with the learned potential OrbMol-v2. The lowest few of each spin were then relaxed in PBE0-D3(BJ), which also gave the harmonic vibrations. That used x2c-TZVPPall on C and H, and the energies' basis on other atoms.", "energies": "Single points on those structures, each with a search for lower electronic states, in x2c-TZVPPall (quadruple zeta from K on) with added diffuse functions, and with no counterpoise correction. Open shells are unrestricted, and so is a singlet where that lowers it. Each species has the spin that is lowest in ωB97M-V, which is the main method. ωB97M(2) is a double hybrid.", "CCSD(T)": "On restricted Hartree–Fock orbitals, in x2c-TZVPPall, plus MP2's change on going to x2c-QZVPPall with added diffuse functions. Hf to Hg instead have cc-pwCVTZ-PP and cc-pwCVQZ-PP, with core potentials. The valence is correlated, with any shells just under it, and the rest is frozen. It isn't extrapolated to a complete basis.", "thermal_terms": "An ideal gas at 1 bar, of rigid rotors with PBE0-D3(BJ)'s unscaled harmonic vibrations. The entropy of modes under about 100 cm⁻¹ is damped by Grimme's formula. Only one conformer counts, so entropies and free energies of floppy molecules are rough. All the methods share these terms, and the spin–orbit shift.", "charges_and_bond_orders": "Intrinsic charges and spin populations come from the DFT code's own form of intrinsic atomic orbitals, and bond orders are Wiberg–Mayer indices in similar orbitals.", "spin_orbit_coupling": "Only degenerate radicals' first-order lowering is counted, from their PBE0 orbitals, or for a free atom from the DFT code's built-in PBE atom."}, "check_against_measurements": "This kind of step is unchecked, as the check had no such case. On 16 measured enthalpies of reductive elimination (of H2, CH4, SiH4 or a halogen, mostly from groups 13 and 14), ωB97M-V is off by a mean of 11 kJ/mol (3.7%), and passes the marks that were set beforehand.", "check_of_the_search": "Of 139 random reactions that were searched again, with 2.5 times the effort and other random starts, 0 of 263 species and 2 of 32 saddles came out over 4 kJ/mol lower. The largest fall in a barrier was 41 kJ/mol (13%). The reaction enthalpies moved by a mean of 0.1 kJ/mol (0.04%). That leaves out 1 whose repeat hadn't ended.", "products_less_reactants": {"enthalpy_at_298_K_kJ_per_mol": {"ωB97M-V": 138.7, "PBE0-D3(BJ)": 152.5, "r²SCAN-D4": 144.7, "ωB97M(2)": 138.7, "CCSD(T)": 133.0}, "agreement": "The 5 values agree on its sign. They span 19 kJ/mol, or 14% of ωB97M-V's.", "its_parts_kJ_per_mol": {"ωB97M-V electronic energy": 151.8, "spin–orbit shift": 0.0, "PBE0-D3(BJ) zero-point energy": -16.1, "heating to 298 K": 2.9}, "PBE0-D3(BJ)_entropy_at_298_K_J_per_mol_K": 153, "ωB97M-V_Gibbs_energy_at_1_bar_kJ_per_mol": {"298 K": 93, "500 K": 61, "700 K": 30}, "D3(BJ)_dispersion's_part_of_PBE0's_value_kJ_per_mol": 9.1}, "barrier": {"path": "One step, in the reactant's spin, in which a hydrogen moves from the ligand's β carbon to the centre, through a four-membered ring. No other mechanism was searched, and one may be faster.", "search": "It's the lowest found in 16 tries with the learned potential OrbMol-v2, refined in ωB97M-V. Only the potential's own saddle, which lies close by, was followed downhill to both sides.", "check_against_measurements": "A check on 9 measured activation energies (of β-hydride elimination from alkyls of B, Al and Ga, and of the decay of SiH4, Si2H6 and GeH4) missed its marks, as only 5 gave a saddle in PBE0. With ωB97M-V added for such saddles, 9 of the same cases give one, and ωB97M-V is off by a mean of 10 kJ/mol (6.3%), and most on Si2H6, whose saddle lies under its products. Its changes between like molecules are 83% off, and too few are clear for a verdict.", "notes": ["PBE0-D3(BJ) gave no saddle here that could be followed down to both sides, so for this barrier the structures and vibrations of the saddle and the reactants are ωB97M-V's."], "from_the_separate_reactants_to_the_saddle_without_tunnelling": {"enthalpy_at_298_K_kJ_per_mol": {"ωB97M-V": 148.0, "PBE0-D3(BJ)": 143.4, "r²SCAN-D4": 140.1, "ωB97M(2)": 149.2, "CCSD(T)": 147.4}, "agreement": "The 5 values agree on its sign. They span 9 kJ/mol, or 6% of ωB97M-V's.", "its_parts_kJ_per_mol": {"ωB97M-V electronic energy": 152.6, "spin–orbit shift": 0.0, "ωB97M-V zero-point energy": -1.0, "heating to 298 K": -3.6}, "ωB97M-V_entropy_at_298_K_J_per_mol_K": -28, "ωB97M-V_Gibbs_energy_at_1_bar_kJ_per_mol": {"298 K": 156, "500 K": 160, "700 K": 164}, "D3(BJ)_dispersion's_part_of_PBE0's_value_kJ_per_mol": -2.0}, "saddle_in_ωB97M-V_with_PBE0's_charges_and_orders": {"imaginary_wavenumber_cm⁻¹": 264, "breaking": [{"bond": "C–H", "length_Å": 1.86, "order": 0.12}, {"bond": "B–C", "length_Å": 1.861, "order": 0.51}], "forming": [{"bond": "B–H", "length_Å": 1.231, "order": 0.76}], "moving_hydrogen's_intrinsic_charge_e": 0.07, "centre's_intrinsic_charge_e": 0.02, "atoms_Å": "B 0.000 0.000 0.000; C 0.489 -0.534 -1.434; H -0.303 -1.057 -1.976; H 0.802 0.305 -2.059; H 1.343 -1.214 -1.370; C -1.306 0.924 0.140; H -1.141 1.884 -0.355; H -1.564 1.149 1.179; H -2.187 0.474 -0.324; C 0.600 -0.943 1.559; C -0.449 -1.551 0.925; H 0.442 -0.303 2.413; H 0.943 0.576 0.542; H 1.618 -1.258 1.382; H -0.277 -2.369 0.244; H -1.458 -1.409 1.280"}}, "rates": {"method": "Transition-state theory for this one path, with no tunnelling or recrossing. It's capped where the step or its reverse would outrun the collisions of hard spheres 5 Å across. It's the forward rate alone, in the high-pressure limit, so a small molecule at a reactor's pressure can be far slower, and a surface far faster. The rates aren't checked against measurements, and an error of 10 kJ/mol changes one 8-fold at 300 °C. The methods share their entropies, whose error can be tenfold too, and isn't in the spread.", "200 °C": {"log10_of_the_rate_per_s": {"ωB97M-V": -4.6, "PBE0-D3(BJ)": -4.1, "r²SCAN-D4": -3.8, "ωB97M(2)": -4.8, "CCSD(T)": -4.6}, "spread_across_methods_in_powers_of_ten": 1.0, "in_ωB97M-V": {"set_by": "the saddle", "ΔH_kJ_per_mol": 146, "log10_of_the_prefactor_of_exp(−ΔH/RT)_per_s": 11.5}}, "300 °C": {"log10_of_the_rate_per_s": {"ωB97M-V": -1.7, "PBE0-D3(BJ)": -1.2, "r²SCAN-D4": -0.9, "ωB97M(2)": -1.8, "CCSD(T)": -1.6}, "spread_across_methods_in_powers_of_ten": 0.8, "in_ωB97M-V": {"set_by": "the saddle", "ΔH_kJ_per_mol": 146, "log10_of_the_prefactor_of_exp(−ΔH/RT)_per_s": 11.6}}, "400 °C": {"log10_of_the_rate_per_s": {"ωB97M-V": 0.4, "PBE0-D3(BJ)": 0.8, "r²SCAN-D4": 1.0, "ωB97M(2)": 0.3, "CCSD(T)": 0.5}, "spread_across_methods_in_powers_of_ten": 0.7, "in_ωB97M-V": {"set_by": "the saddle", "ΔH_kJ_per_mol": 145, "log10_of_the_prefactor_of_exp(−ΔH/RT)_per_s": 11.7}}}, "species": [{"species": "BMe2Et", "name": "ethyldimethylborane", "formula": "C4H11B", "spin": "singlet", "starts_relaxed": {"by the learned potential": 24, "by DFT, until clearly higher": 2}, "in_PBE0-D3(BJ)": {"bonds_to_the_centre": [{"ligand": "Me", "count": 2, "distances_Å": {"B–C": 1.568}, "bond_order": 1.03, "relaxed_force_constant_N_per_m": 366, "ligand's_intrinsic_charge_e": -0.14}, {"ligand": "Et", "count": 1, "distances_Å": {"B–C": 1.571}, "bond_order": 1.01, "relaxed_force_constant_N_per_m": 361, "ligand's_intrinsic_charge_e": -0.12}], "angles_degrees": {"C–B–C": [119, 120, 121]}, "centre's_charge_e": {"intrinsic": 0.4, "Bader": 2.0}, "dipole_moment_D": 0.05, "highest_filled_level_eV": -8.1, "orbital_gap_eV": 7.88, "zero_point_energy_kJ_per_mol": 371.7, "entropy_at_298_K_J_per_mol_K": 355, "strongest_harmonic_infrared_bands_[cm⁻¹,km/mol]": [[1144, 52], [1325, 111], [1338, 97], [3110, 68], [3123, 54]], "atoms_Å": "B 0.000 0.000 0.000; C 0.756 -0.320 -1.336; H 0.096 -0.249 -2.206; H 1.509 0.465 -1.488; H 1.275 -1.280 -1.359; C -0.986 1.217 0.068; H -0.965 1.873 -0.803; H -0.844 1.816 0.972; H -2.007 0.818 0.154; C -0.402 -0.543 2.577; C 0.231 -0.927 1.247; H -0.203 -1.281 3.356; H -1.487 -0.445 2.489; H -0.023 0.417 2.935; H 1.314 -1.072 1.361; H -0.117 -1.924 0.935"}}, {"species": "BHMe2", "name": "dimethylborane", "formula": "C2H7B", "spin": "singlet", "starts_relaxed": {"by the learned potential": 16, "by DFT, until clearly higher": 1}, "in_PBE0-D3(BJ)": {"bonds_to_the_centre": [{"ligand": "H", "count": 1, "distances_Å": {"B–H": 1.204}, "bond_order": 0.96, "relaxed_force_constant_N_per_m": 354, "ligand's_intrinsic_charge_e": 0.0}, {"ligand": "Me", "count": 2, "distances_Å": {"B–C": 1.557}, "bond_order": 1.06, "relaxed_force_constant_N_per_m": 380, "ligand's_intrinsic_charge_e": -0.13}], "angles_degrees": {"C–B–C": [123], "C–B–H": [118]}, "centre's_charge_e": {"intrinsic": 0.25, "Bader": 1.98}, "dipole_moment_D": 0.44, "highest_filled_level_eV": -8.64, "orbital_gap_eV": 8.03, "zero_point_energy_kJ_per_mol": 221.5, "entropy_at_298_K_J_per_mol_K": 289, "strongest_harmonic_infrared_bands_[cm⁻¹,km/mol]": [[982, 35], [1219, 42], [1331, 179], [2558, 161], [3132, 37]], "atoms_Å": "B 0.000 0.000 0.000; H 0.677 -0.490 -0.867; C 0.039 -0.641 1.418; H 0.971 -0.278 1.878; H 0.131 -1.729 1.409; H -0.776 -0.343 2.082; C -0.872 1.241 -0.353; H -1.757 0.836 -0.868; H -1.240 1.805 0.506; H -0.407 1.918 -1.073"}}, {"species": "C2H4", "name": "ethylene", "formula": "C2H4", "smiles": "C=C", "spin": "singlet"}], "run_times": ["search over shapes, conformers and spins, with the learned potential OrbMol-v2, 3 runs (6 to 16 atoms): 14 to 30 s each on 4 vCPUs (AMD EPYC).", "PBE0-D3(BJ) relaxations and vibrations, in the DFT code, 3 runs (6 to 16 atoms): 10 to 35 s each on 4 vCPUs (AMD EPYC).", "single points in four functionals, with PBE0's charges and bond orders, in the DFT code, 5 runs (6 to 16 atoms): 17 to 55 s each on 4 vCPUs (AMD EPYC).", "CCSD(T) in a triple-zeta basis, and MP2 in a quadruple-zeta one, in the DFT code, 3 runs (16 atoms): 28 to 35 s each on 16 vCPUs (AMD EPYC).", "CCSD(T) in a triple-zeta basis, and MP2 in a quadruple-zeta one, in the DFT code (10 atoms): 8 s on 8 vCPUs (AMD EPYC).", "CCSD(T) in a triple-zeta basis, and MP2 in a quadruple-zeta one, in the DFT code (6 atoms): 5 s on 4 vCPUs (AMD EPYC).", "search for the saddle point, with the learned potential OrbMol-v2 (16 atoms): 124 s on 4 vCPUs (AMD EPYC).", "PBE0-D3(BJ) saddle search and vibrations, in the DFT code (16 atoms): 64 s on 4 vCPUs (AMD EPYC).", "ωB97M-V saddle search, relaxations and vibrations, in the DFT code (16 atoms): 111 s on 8 vCPUs (AMD EPYC)."]}